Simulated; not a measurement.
{"formula": "TaNb6W", "space_group": "Amm2", "property": "plasma frequency and Fermi velocity", "method": {"name": "r²SCAN", "program": "The DFT code and BoltzTraP2 26.3.1", "known_error": "In our tests on 28 metals, its plasma frequencies missed the measured ones by 13% in the median and were mostly too high, most of all in the magnets Fe and FeSn, at 1.7 and 2.6 times the measured."}, "notes": ["BoltzTraP2 interpolated the bands from 12615 irreducible k-points. The sums over the Fermi surface are at 300 K, without spin–orbit coupling. The plasma frequency is Drude's, unscreened. All electrons are taken to have one mean free path λ, which isn't calculated. Correlations that make electrons heavier are left out."], "structure": {"cell": {"a": 4.636, "b": 6.577, "c": 9.283}, "sites": [["Ta", "2a", 0, 0, 0], ["Nb", "2a", 0, 0, 0.5001], ["Nb", "2b", 0.5, 0, 0.2469], ["Nb", "4d", 0, 0.2456, 0.7498], ["Nb", "4e", 0.5, 0.2474, 0.5001], ["W", "2b", 0.5, 0, 0.7524]], "relaxed_in": "r²SCAN", "starting_structure": "a calculated one from the Alexandria database"}, "values": {"plasma_frequency_eV": 7.24, "rms_fermi_velocity_1e5_m_per_s": 5.51, "resistivity_times_mean_free_path_1e-16_ohm_m2": 5.57, "lowest_plasma_frequency_eV": 6.64, "highest_plasma_frequency_eV": 8.18, "resistivity_times_mean_free_path_along_best_axis_1e-16_ohm_m2": 4.42, "resistivity_times_mean_free_path_along_worst_axis_1e-16_ohm_m2": 6.44}, "ground_state": {"method": "r²SCAN", "program": "dft", "energy_above_hull_meV_per_atom": 24, "magnetic_order": "none"}, "notes_on_the_results": {"notes": ["The plasma frequency is 8.18 eV along b, 6.80 along a and 6.64 along c, with a root mean square of 7.24. On their own k-mesh, these sums have 1.17 states per eV and atom at the Fermi level.", "The resistivity times λ is 4.42 × 10⁻¹⁶ Ω m² along b, 6.35 along a and 6.44 along c, with a harmonic mean of 5.57.", "The remaining notes are on the crystal's structure and ground state.", "Another structure of this formula, one from OQMD in space group P4/mmm, lies 5 meV per atom below the crystal."]}, "run_times": {"this_property": ["r²SCAN single point with band energies (8 atoms, 288 k-points, bands at 96 k-points): 43 s on 4 vCPUs (Intel Xeon).", "r²SCAN single point with band energies, 20 runs (8 atoms, 288 k-points): from 11 s (bands at 244 k-points) to 2.6 min (bands at 1,577 k-points) on 16 vCPUs, summing to 11 min.", "BoltzTraP2, band interpolation and Boltzmann transport, 4 runs (8 atoms): from 7 s (9 bands, 96 irreducible k-points) to 25 s (10 bands, 1,658 irreducible k-points) on 4 vCPUs (AMD EPYC), summing to 54 s.", "BoltzTraP2, band interpolation and Boltzmann transport, 2 runs (8 atoms, 10 bands): 3.0 min (4,421 irreducible k-points) and 11 min (12,615 irreducible k-points) on 32 vCPUs.", "Together these used 10 vCPU-hours."]}}